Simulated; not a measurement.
{"formula": "CaPd4P2", "space_group": "Cmmm", "property": "Bader charges", "method": {"name": "r²SCAN, with Bader's analysis of the density", "program": "our DFT code", "known_error": "In our tests on over 100 crystals, our DFT code's and VASP's mean charges of an element differed by 0.01 e in the median, and by about 0.3 e at most, in perchlorates, where our DFT code's match a calculation with all the electrons."}, "notes": ["A Bader charge is not an oxidation state: in a salt it's usually smaller, and in an alloy it also counts how the atoms share the space.", "Our own script averages the atoms' charges, and gives any maximum of the density on a bond between two like atoms of a non-metal or metalloid to those atoms.", "Electrons between the atoms, as in an electride, count as an atom's unless the density has a maximum there."], "caution": "The crystal's structure or ground state is in some doubt; see the notes after the results.", "structure": {"cell": {"a": 4.116, "b": 13.128, "c": 4.148}, "sites": [["Ca", "2a", 0, 0, 0], ["Pd", "4i", 0, 0.3291, 0], ["Pd", "4j", 0, 0.1756, 0.5], ["P", "4j", 0, 0.416, 0.5]], "relaxed_in": "r²SCAN", "starting_structure": "a calculated one from the Open Quantum Materials Database"}, "values": {"mean_charges_e": {"Ca": 1.43, "Pd": -0.21, "P": -0.3}, "mean_basin_volumes_Å3": {"Ca": 12.3, "Pd": 17.1, "P": 15.8}}, "ground_state": {"method": "r²SCAN", "program": "our DFT code", "energy_above_hull_meV_per_atom": 31, "magnetic_order": "none"}, "notes_on_the_results": {"notes": ["The remaining notes are on the crystal's structure and ground state.", "The crystal lies 31 meV per atom above another structure of this formula, one built by analogy with a form of CePt₄P₂, in space group Pnma."]}, "run_times": {"this_property": ["Our DFT code, r²SCAN single point with Bader charges (7 atoms, 768 k-points): 28 s on 4 vCPUs (AMD EPYC)."]}}